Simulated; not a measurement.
{"property": "capture of carriers at a defect's level", "host": "β-Ga₂O₃", "formula": "Ga2O3", "space_group": "C2/m", "defect": "N on a site of O next to N on a site of O", "symbol": "N_O–N_O", "level": "(+2/+1)", "lies_on": "site 1 of O's 3 kinds (3 Ga at a mean 1.91 Å in the crystal) and site 1 of O's 3 kinds (3 Ga at a mean 1.91 Å in the crystal)", "method": "Every value is calculated by DFT, and not measured, in our plane-wave PAW DFT code. Each is under its method's name: the screened hybrid HSE06; DD-r²SCAN, which is r²SCAN with a share of 1/ε∞ = 0.265 of unscreened exact exchange; the middle-range hybrid HISS; or plain r²SCAN, whose gap is too narrow. The cell has 170 sites, on r²SCAN's lattice, with one mean-value k-point and smooth cutoffs centred on 510 eV (HSE06 and HISS) and 540 eV (DD-r²SCAN and r²SCAN). Each charge's start came from a search of many sites, shapes and spins in r²SCAN and HSE06, on an earlier build. HSE06 relaxed those starts. To find two states that a downhill path joins, one charge's structure is then given the other charge and relaxed. Each method relaxed both states at those spins, and followed each along the line through the minima, with closed shells kept unpolarised. Lower electronic states were searched for at both minima's structures, and not at the other points. The points take a looser SCF tolerance than the default, which moved a test's energy by under 0.2 meV. Where the carrier leaves its orbital on the defect, the difference of the two curves is extended as a straight line. Levels have Kumagai and Oba's correction (Phys. Rev. B 89, 195205), and count from that method's own band edges. The ions beyond the cell are added, as a second vibration that a point charge displaces, to the relaxation energies, Huang–Rhys factors, light, barriers and cross-sections. Cross-sections follow Alkauskas, Yan and Van de Walle (Phys. Rev. B 90, 075202), on each method's anharmonic curves. All take HSE06's electron–phonon coupling with the bands within 26 meV of the edge, uncorrected for the cell's charge, and a point charge's Sommerfeld factor at HSE06's harmonic mean mass. That analysis is by our own code. There is no spin–orbit coupling, dispersion term, vibrational entropy or narrowing of the gap by vibrations.", "lab_check": {"result": "This kind missed most of the marks that were set before it was compared with measurements. Only its levels passed. The figures are HSE06's, mostly for Si, Ge and GaN, and no gate oxide or silicon nitride was checked.", "levels": "Passed in HSE06 and DD-r²SCAN, and missed in the other two. 55 of 57 were found, and missed by 0.13 eV on average (10% of the gap), and by up to 0.67. DD-r²SCAN's missed by 0.13, HISS's by 0.18 and r²SCAN's by 0.28. Differences within a host missed by 0.14 eV, which is 90% of their mean size, though those over 0.2 eV had the right sign in 93% of pairs. The only three in oxides (Ga₂O₃ and ZnO) were all about 0.4 eV too shallow (34 to 71% of their depth). HSE06's gaps of GaN and AlN are 8% too narrow, and the other hybrids' 5 to 16% too wide. Oxides' gaps may be further off.", "relaxation_energies": "Missed. 20 were too large by 0.17 eV on average (53% of the measured mean), as an offset and not a factor, and the other hybrids' were larger still. In GaN about 0.07 eV of that comes from how the measured ones are defined. Changes within a host were good to 28%, and those over 0.1 eV had the right sign in 96% of pairs. Ten phonon energies were 37% too low, largely as they leave out the ions beyond the cell.", "light": "Missed. All 16 energies were too low, by 0.45 eV on average (17%; DD-r²SCAN's missed by 12% and HISS's by 11%) and by up to 1.3 in ZnO, though changes over 0.2 eV within a host all had the right sign. Ten widths in GaN were within 11% on average, but their order was unreliable.", "cross_sections": "Missed badly. 30 of 44 got a value. The 16 that release under three times their relaxation energy were off by a median factor of 10, and by up to 10⁵. The other 14 were off by a median factor of about 6,000, and by up to 10¹⁰ or more, nearly all too low, as were all 7 at attractive centres.", "barriers": "Missed. The cross-sections' own had a value for only 11, which missed by 0.02 eV on average, or as much as their size. Of the 16 classical barriers on the curves, 8 were under 0.1 eV, and the rest were 0.12 to 2.3 eV. So a high barrier or a small cross-section here doesn't show that the real capture is slow."}, "known_error": "A random sample, of 69 levels of 25 defects, was repeated in HSE06 in a cell about twice as large, at one k-point. In gaps over 2 eV the levels moved by 0.3% of the gap on average, the relaxation energies by 1.5% of their mean and the barriers by 5% of theirs. In narrower gaps those were 1.3%, 7% and 27%, the last mostly in a few cases. Cross-sections typically moved under twofold, but at worst by over 10⁵ (in Ge). By the later, fuller set of those repeats, about one in nine distances between the minima, and one in seven Huang–Rhys factors, moved by 10% or more. Searching 26 crossings in all coordinates changed their barriers by about 20% of their mean, and lowered 5 by over 0.1 eV. In a small cell, VASP's HSE06 repeated 172 sums of the two relaxation energies to 0.3% of their mean in the wider gaps, and to 0.5% in the narrower. In one more it ended in another electronic state, and was 55% higher. A barrier that rests on an extended curve is rough. Searching 61 defects again, with three times the random moves, found a lower state at 7 of their 183 stable charges (4%).", "definitions": "Q is the mass-weighted distance along the straight line from the higher charge's minimum (x = 0) to the lower's (x = 1). A charge's relaxation energy is its energy at the other's structure above its own minimum. Its phonon energy is from the cell's curvature along Q about that minimum, and its Huang–Rhys factor counts the phonons in its relaxation. A barrier on the curves is the least classical energy at which the two states meet, with the carrier at its band's edge. Tunnelling or a crossing off the line can make a real activation energy far lower, and a repulsive centre's field adds to it. Marcus's is (released − λ)²/4λ, for the mean relaxation energy λ, where the two are within twofold. A capture is inverted if it releases more than the final charge's relaxation energy. Light's energies are vertical ones, between the level and that band's edge. They're given where they lie in the gap and both charges keep the carrier on the defect, and don't show that it glows. A width is at half height, for a Gaussian. It takes one vibration along the line for all those in the cell, and so is narrower than they would give wherever soft and stiff ones both take part. A cross-section is for direct capture by many phonons alone, into one final structure, and is the coefficient over √(3kT/m), with the density-of-states mass. It leaves out capture through excited or hydrogen-like states, other vibrations, Auger capture and light, so a real one can be far larger. The carrier is taken to be in its band, though many oxides trap holes by themselves. A host's atom between the sites, with an empty site beside it, has sometimes just swung aside by about 1 Å, with its bonds whole. A small v is a vacancy.", "notes_with_values_in_HSE06_unless_they_name_another_method": ["In this host HSE06 traps a hole with no defect, about 0.24 eV from its band's edge. So a defect binds one only by as much as its level is deeper than that.", "Some of these results are doubtful; see the notes after them."], "band_gap_eV": {"HSE06": 4.21, "DD-r²SCAN": 5.54, "HISS": 5.39, "r²SCAN": 3.02}, "level_above_valence_band_eV": {"HSE06": 2.6, "DD-r²SCAN": 3.24, "HISS": 3.24, "r²SCAN": 1.67}, "distance_between_the_minima_u½Å": {"HSE06": 2.3, "DD-r²SCAN": 2.33, "HISS": 2.38, "r²SCAN": 2.24}, "longest_move_of_an_atom_Å": {"HSE06": 0.13, "DD-r²SCAN": 0.14, "HISS": 0.14, "r²SCAN": 0.12}, "part_of_each_relaxation_energy_from_ions_beyond_the_cell_eV": 0.3, "states": [{"charge": 2, "net_spin_μB": 0, "structure_in_HSE06": "One N lies between the sites, with 1 N at 1.23 Å and 2 Ga at 1.99 to 2.19 Å. One N lies between the sites, with 1 N at 1.23 Å and 2 Ga at 1.99 to 2.19 Å. Those two atoms are 1.23 Å apart.", "relaxation_energy_eV": {"HSE06": 1.36, "DD-r²SCAN": 1.44, "HISS": 1.49, "r²SCAN": 1.24}, "phonon_energy_meV": {"HSE06": 42, "DD-r²SCAN": 43, "HISS": 43, "r²SCAN": 41}, "Huang_Rhys_factor": {"HSE06": 29.0, "DD-r²SCAN": 30.0, "HISS": 31.0, "r²SCAN": 27.0}}, {"charge": 1, "net_spin_μB": 1, "structure_in_HSE06": "One N lies 0.92 Å from a 3-fold site of O, with 1 N at 1.35 Å and 2 Ga at 1.90 to 2.04 Å. One N lies 0.92 Å from a 3-fold site of O, with 1 N at 1.35 Å and 2 Ga at 1.90 to 2.04 Å. Those two atoms are 1.35 Å apart.", "relaxation_energy_eV": {"HSE06": 1.32, "DD-r²SCAN": 1.4, "HISS": 1.44, "r²SCAN": 1.21}, "phonon_energy_meV": {"HSE06": 41, "DD-r²SCAN": 42, "HISS": 41, "r²SCAN": 40}, "Huang_Rhys_factor": {"HSE06": 29.0, "DD-r²SCAN": 30.0, "HISS": 31.0, "r²SCAN": 27.0}}], "electron_capture": {"reaction": "N_O–N_O(+2) + e⁻ → N_O–N_O(+1)", "centre": "attractive", "energy_released_eV": {"HSE06": 1.6, "DD-r²SCAN": 2.3, "HISS": 2.15, "r²SCAN": 1.35}, "barrier_rests_on_an_extended_curve_in": "HSE06 and r²SCAN", "barrier_on_the_curves_eV": {"HSE06": 0.02, "r²SCAN": 0.01}, "Marcus's_barrier_eV": {"HSE06": 0.01, "DD-r²SCAN": 0.14, "HISS": 0.08, "r²SCAN": 0.0}, "emitted_light_eV": {"HSE06": 0.29, "DD-r²SCAN": 0.9, "HISS": 0.71, "r²SCAN": 0.14}, "its_width_at_0_K_eV": {"DD-r²SCAN": 0.61}, "absorbed_light_that_frees_the_carrier_eV": {"HSE06": 2.97, "DD-r²SCAN": 3.74, "HISS": 3.64, "r²SCAN": 2.59}, "direct_multiphonon_cross_section_at_300_K_cm²": {"HSE06": 6.2e-14, "DD-r²SCAN": 1.9e-15, "HISS": 8.8e-15, "r²SCAN": 8.7e-14}, "its_range_among_the_hybrids_in_decades": 1.5, "in_HSE06": {"coupling_eV_per_u½Å": 0.032, "coupling_taken_at": "N_O–N_O(+1)", "Sommerfeld_factor_at_300_K": 15.0, "coefficient_at_300_K_cm³_per_s": 1.4e-06, "cross_section_cm²": {"150 K": 1.2e-13, "450 K": 4.2e-14}, "its_activation_energy_near_300_K_eV": -0.02}}, "hole_capture": {"reaction": "N_O–N_O(+1) + h⁺ → N_O–N_O(+2)", "centre": "repulsive", "energy_released_eV": {"HSE06": 2.6, "DD-r²SCAN": 3.24, "HISS": 3.24, "r²SCAN": 1.67}, "barrier_on_the_curves_eV": {"r²SCAN": 0.04}, "Marcus's_barrier_eV": {"HSE06": 0.3, "DD-r²SCAN": 0.58, "HISS": 0.54, "r²SCAN": 0.04}, "emitted_light_eV": {"HSE06": 1.24, "DD-r²SCAN": 1.8, "HISS": 1.75, "r²SCAN": 0.43}, "its_width_at_0_K_eV": {"HSE06": 0.6, "DD-r²SCAN": 0.62, "HISS": 0.63}, "absorbed_light_that_frees_the_carrier_eV": {"HSE06": 3.92, "DD-r²SCAN": 4.64, "HISS": 4.68, "r²SCAN": 2.88}, "doubts_on_the_cross_section": "A point charge overstates the repulsion of so heavy or weakly screened a carrier.", "direct_multiphonon_cross_section_at_300_K_cm²": {"HSE06": 2e-23, "DD-r²SCAN": "under 1e-24", "HISS": "under 1e-24", "r²SCAN": 9e-21}, "in_HSE06": {"coupling_eV_per_u½Å": 0.0088, "coupling_taken_at": "N_O–N_O(+2)", "Sommerfeld_factor_at_300_K": 1.4e-05, "coefficient_at_300_K_cm³_per_s": 1.2e-16, "cross_section_cm²": {"150 K": "under 1e-24", "450 K": 3.6e-22}, "its_activation_energy_near_300_K_eV": 0.19}}, "agreement_between_methods": {"the_level_lies": {"in the gap's upper half": "HSE06, DD-r²SCAN, HISS and r²SCAN"}, "the_lower_barrier_on_the_curves_is": {"the electron's": "HSE06, DD-r²SCAN and HISS", "neither, within 0.05 eV or both too high": "r²SCAN"}, "the_electron's_capture_is": {"inverted": "HSE06, DD-r²SCAN, HISS and r²SCAN"}, "the_hole's_capture_is": {"inverted": "HSE06, DD-r²SCAN, HISS and r²SCAN"}, "range_of_λ_among_the_hybrids_as_percent_of_its_mean": 9}, "atoms_in_HSE06": {"orbital_that_takes_the_carrier": "By Löwdin's projections at x = 0.5 and one k-point, which can make like atoms differ, it has 40% on N1 (mostly p) and 40% on N2 (mostly p), and 1% on the half of the atoms that is furthest from the defect.", "bonds_and_near_distances_that_change_most_Å_from_+2_to_+1": ["Ga4–N2 2.193 → 2.043", "Ga3–N1 2.193 → 2.043", "N1–N2 1.231 → 1.355", "Ga2–N2 1.989 → 1.905", "Ga1–N1 1.989 → 1.905", "O1–Ga4 1.981 → 2.060"], "columns": "atom | place at x = 0, in Å from the defect's middle | move to x = 1, in Å | moments at x = 0 and 1, in μB | Bader charges likewise", "nearest_atoms": ["N1 | -0.58 0.14 0.14 | -0.04 0.05 0.04 | 0.00 0.40 | -0.59 -0.88", "N2 | 0.58 -0.14 -0.14 | 0.04 -0.05 -0.04 | 0.00 0.40 | -0.59 -0.88", "Ga1 | -1.70 0.72 -1.40 | 0.02 -0.01 0.09 | 0.00 0.02 | 1.91 1.90", "Ga2 | 1.70 -0.72 1.40 | -0.02 0.01 -0.09 | 0.00 0.02 | 1.91 1.90", "Ga3 | -1.52 -0.88 1.84 | 0.06 0.03 -0.11 | 0.00 0.02 | 2.00 1.99", "Ga4 | 1.52 0.88 -1.84 | -0.06 -0.03 0.11 | 0.00 0.02 | 2.00 1.99", "O1 | 1.72 2.30 -3.21 | -0.01 -0.01 0.03 | 0.00 0.00 | -1.35 -1.35"]}, "curves_in_HSE06": {"columns": "x | Q in u½Å | the cell's energy in eV above its own minimum, of N_O–N_O(+2) | of N_O–N_O(+1). Brackets mark a point that the curve leaves out, as one charge's electrons are changing their state there or before it, and a dash one that wasn't obtained.", "points": ["-1.47 | -3.37 | 2.607 | –", "-1.09 | -2.50 | 1.408 | –", "-0.72 | -1.66 | 0.608 | –", "-0.36 | -0.82 | 0.145 | (1.743)", "0.00 | 0.00 | 0.000 | 1.021", "0.25 | 0.57 | 0.069 | 0.579", "0.50 | 1.15 | 0.273 | 0.259", "0.75 | 1.72 | 0.607 | 0.065", "1.00 | 2.30 | 1.066 | 0.000", "1.37 | 3.14 | 1.951 | 0.142", "1.75 | 4.03 | 3.134 | 0.603", "2.15 | 4.93 | 4.524 | 1.404", "2.55 | 5.87 | (6.040) | 2.605"]}, "host_crystal": {"primitive_cell_Å": ["0.0000 3.0398 0.0000", "-1.3888 0.0000 5.6410", "6.1283 -1.5199 0.0022"], "supercell_matrix": [[-2, -2, -1], [-4, 1, 0], [1, -1, -2]], "nearest_image_Å": 12.6, "means_over_directions_in_r²SCAN": {"optical_permittivity": 3.78, "static_permittivity": 11.0, "mean_longitudinal_optical_phonon_meV": 80}, "masses_of_one_band_and_valley_in_HSE06": {"electron": {"density_of_states": 0.27, "harmonic_mean": 0.27}, "hole": {"density_of_states": 3.7, "harmonic_mean": 3.6}}}, "notes_on_the_results": {"notes_with_values_in_HSE06_unless_they_name_another_method": ["This N_O–N_O(+1) lies 0.12 eV above the lowest that was found at that charge, which lies on site 3 of O's 3 kinds (3 Ga at a mean 1.87 Å in the crystal) and site 3 of O's 3 kinds (3 Ga at a mean 1.87 Å in the crystal). The level between the two charges' lowest states, which needs a change of site, is at 2.48 eV from the valence band's edge.", "N_O–N_O(+1) is never the lowest charge (a negative U), by at least 0.60 eV: +2 and 0 are equal at 1.88 eV from the valence band's edge, though their lowest states and its own aren't all on one kind of site."]}, "run_times": ["HSE06 relaxation and search for lower electronic states in our DFT code, 4 runs (170 atoms): 22 to 34 s each on one H100.", "HSE06 in our DFT code: both charges' relaxations, the points of both curves, and the searches for lower electronic states (170 atoms): 172 s on one H100.", "HSE06 relaxation of the perfect supercell, and band edges in the primitive cell, in our DFT code (170 atoms): 19 s on one H200.", "HSE06 electron–phonon couplings with the band edges in our DFT code (170 atoms): 169 s on one H100.", "DD-r²SCAN in our DFT code: both charges' relaxations, the points of both curves, and the searches for lower electronic states (170 atoms): 284 s on one H100.", "DD-r²SCAN relaxation of the perfect supercell, and band edges in the primitive cell, in our DFT code (170 atoms): 17 s on one H200.", "HISS in our DFT code: both charges' relaxations, the points of both curves, and the searches for lower electronic states (170 atoms): 289 s on one H100.", "HISS relaxation of the perfect supercell, and band edges in the primitive cell, in our DFT code (170 atoms): 51 s on one H200.", "r²SCAN in our DFT code: both charges' relaxations, the points of both curves, and the searches for lower electronic states (170 atoms): 1,228 s on 32 vCPUs (Intel Xeon 6975P-C).", "r²SCAN relaxation of the perfect supercell, and band edges in the primitive cell, in our DFT code (170 atoms): 20 s on 32 vCPUs (AMD EPYC)."]}